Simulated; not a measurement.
{"formula": "HfTi3N2", "space_group": "C2/m", "property": "Bader charges", "method": {"name": "r²SCAN, with Bader's analysis of the density", "program": "our DFT code", "known_error": "In our tests on over 100 crystals, our DFT code's and VASP's mean charges of an element differed by 0.01 e in the median, and by about 0.3 e at most, in perchlorates, where our DFT code's match a calculation with all the electrons."}, "notes": ["Sites are numbered by element in the order of the structure's list, and are given only where an element's atoms differ by 0.05 e or more.", "A Bader charge is not an oxidation state: in a salt it's usually smaller, and in an alloy it also counts how the atoms share the space.", "Our own script averages the atoms' charges, and gives any maximum of the density on a bond between two like atoms of a non-metal or metalloid to those atoms.", "Electrons between the atoms, as in an electride, count as an atom's unless the density has a maximum there.", "The values leave out spin–orbit coupling."], "caution": "The crystal's structure or ground state is in some doubt; see the notes after the results.", "values": {"mean_charges_e": {"Hf": 1.72, "Ti": 0.75, "N": -1.99}, "charges_of_unlike_sites_e": {"Ti1": 0.77, "Ti2": 0.43, "Ti3": 1.05}, "mean_basin_volumes_Å3": {"Hf": 12.9, "Ti": 14.3, "N": 11.7}}, "structure": {"cell": {"a": 12.756, "b": 3.109, "c": 10.192, "beta": 128.44}, "sites": [["Hf", "4i", 0.1165, 0, 0.4381], ["Ti", "4i", 0.1249, 0, 0.9335], ["Ti", "4i", 0.36, 0, 0.2855], ["Ti", "4i", 0.3689, 0, 0.8043], ["N", "4i", 0.2471, 0, 0.3677], ["N", "4i", 0.4978, 0, 0.2409]], "relaxed_in": "r²SCAN", "starting_structure": "a calculated one from the Alexandria database"}, "ground_state": {"method": "r²SCAN", "program": "our DFT code", "energy_above_hull_meV_per_atom": 110, "magnetic_order": "none"}, "notes_on_the_results": {"notes": ["The remaining notes are on the crystal's structure and ground state.", "Another structure of this formula, one from OQMD in space group Amm2, lies 81 meV per atom below the crystal."]}, "run_times": {"this_property": ["Our DFT code, r²SCAN single point with Bader charges (12 atoms, 576 k-points): 19 s on 16 vCPUs (AMD EPYC)."]}}